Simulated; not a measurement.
{"formula": "Ba3SeO6", "space_group": "R-3", "property": "lattice thermal conductivity", "of": {"temperature_K": 600}, "method": {"name": "the phonons' Boltzmann equation with three-phonon, four-phonon and isotope scattering, and wave-like tunnelling between branches, on forces from r²SCAN", "program": "The DFT code, phono3py 4.13 and FourPhonon 1.3, with our own scripts for the force constants", "known_error": "In our tests near 300 K, some in PBEsol, crystals that were too anharmonic for this method or had imaginary modes came out at 0.3 to 4 times the measured value."}, "notes": ["The crystal is taken as perfectly ordered, and any mixing of its elements on one kind of site, as in a solid solution, would usually lower the conductivity, and greatly if their masses differ widely.", "An element's sites are numbered in the order in which the structure lists them.", "Wavevectors q are in the reciprocal axes of the conventional cell.", "The remaining notes are on the crystal's structure and ground state.", "The gap in r²SCAN is typically 20 to 30% too narrow, by our tests."], "caution": "Some of these results are doubtful; see the notes after them.", "structure": {"cell": {"a": 6.13, "c": 14.603}, "sites": [["Ba", "3a", 0, 0, 0], ["Ba", "6c", 0, 0, 0.2531], ["Se", "3b", 0, 0, 0.5], ["O", "18f", 0.0591, 0.4831, 0.2385]], "relaxed_in": "r²SCAN", "starting_structure": "a calculated one, made by putting other elements into a structure from the Materials Project or the Crystallography Open Database and relaxing it with the learned potential PET-OMat"}, "values": {"conductivity_W_per_m_K": null}, "ground_state": {"method": "r²SCAN", "program": "dft", "energy_above_hull_meV_per_atom": 2, "magnetic_order": "none"}, "notes_on_the_results": {"notes": ["The conductivity isn't settled, since at 600 K the calculated widths of its phonons are on average 21.0% of their frequencies, counting none as over 100%, and we trust this perturbation theory only up to 8%. Without four-phonon scattering, whose calculated rates are unsure once they are so high, the mean width would be 8.6%. The fitted force constants give no imaginary phonon.", "The solution itself came to 0.73 W/(m K), as a mean over directions. That and the figures below may be far off, and count as no values. In our tests, crystals that were too anharmonic mostly came out at 0.4 to 0.9 times their measured conductivities, but CuI at 4 times. The force constants were fitted to the forces in 142 randomly displaced supercells, with Born charges found by perturbation theory with r²SCAN.", "By direction, the solution came to 0.75 W/(m K) in the plane of a and b, and 0.71 along c.", "The heat capacity is 2.46 MJ/(m³ K). In displacements as large as classical thermal motion's, the cubic forces are 18% of the harmonic ones. The strongest bonds set that figure, which says little of a loosely held atom. Over all the modes, most of which carry little heat, the phonons' widths are on average 21.0% of their frequencies, and would be 8.6% without four-phonon scattering. Four-phonon collisions make 41% of the scattering of those that carry the heat.", "Half of the heat is carried by phonons below 127 cm⁻¹, and nine tenths below 499, in a spectrum that reaches 699 and whose widest gap runs from 318 to 435. Half is carried by free paths of over 0.47 nm, in modes that hold 9.5% of the heat capacity. Half is carried by phonons that are faster than 1.7 km/s, and half by those that live longer than 0.30 ps. These medians follow whichever modes still carry the heat, so more scattering can raise them.", "By frequency, in steps of 100 cm⁻¹ from zero, the shares of the heat are 37, 40, 2, 2, 10 and 8%, with 2% above 600. By branch, counted from the lowest at each wavevector, the first 6 carry 8, 12, 9, 2, 2 and 2%, and the other 24 together 65%.", "These are the 8 modes with the largest shares of the heat on this mesh of 1,215 wavevectors, each with its number of equivalent wavevectors, its frequency, speed and lifetime, and their joint share: branch 2 at q = (1/9, 0, 0), ×6, 18 cm⁻¹, 3.3 km/s, 2.3 ps, 2.9%; branch 3 at q = (1/9, 0, 0), ×6, 33 cm⁻¹, 4.4 km/s, 0.93 ps, 2.1%; branch 3 at q = (0, 0, 1/5), ×2, 22 cm⁻¹, 4.8 km/s, 2.6 ps, 1.4%; branch 3 at q = (1/9, 0, 1/5), ×6, 36 cm⁻¹, 4.1 km/s, 0.63 ps, 1.0%; branch 3 at q = (0, 1/9, 1/5), ×6, 43 cm⁻¹, 4.4 km/s, 0.42 ps, 0.7%; branch 1 at q = (1/9, 0, 0), ×6, 14 cm⁻¹, 2.9 km/s, 0.73 ps, 0.7%; branch 2 at q = (1/9, 0, 1/5), ×6, 23 cm⁻¹, 2.8 km/s, 0.76 ps, 0.6%; branch 2 at q = (1/9, 1/9, 1/5), ×6, 34 cm⁻¹, 2.8 km/s, 0.76 ps, 0.4%. The modes nearest Γ also stand for the longer waves that the mesh misses, so their shares, and those of the lowest frequencies, depend on the mesh. The four-phonon rates are sampled at random, so the lifetime and share of a mode that is scattered mostly that way can be far off.", "It would be 30% higher without four-phonon scattering, the same with one isotope of each element, and the same by relaxation times, which treat every collision as resisting the flow. Tunnelling between modes gives 68% of it, or 0.50 W/(m K), which is left out of the shares of the heat above. In grains of 100 nm, whose walls scatter every phonon, it is 0.73 W/(m K), or 100% as much. That includes 0.50 W/(m K) of tunnelling, which was calculated again with the walls' scattering added to the modes' widths. Of the heat in those grains, tunnelling aside, half is carried below 128 cm⁻¹ and nine tenths below 499, and the lowest three branches carry 29%. With tunnelling, the conductivity within such a grain is 0.75 W/(m K) along a, 0.75 along b and 0.70 along c. Tunnelling isn't calculated again for the mean values without four-phonon scattering and with one isotope of each element, but is held at 0.50 W/(m K).", "By the fitted force constants, the lowest optical mode at Γ is 58 cm⁻¹, with 93% of its kinetic energy on O; and the lowest mode of the waves that double the cell, at q = (1/2, 0, 1/2), is 28 cm⁻¹, moving the atoms mostly perpendicular to c, with 66% of its kinetic energy on Ba (49% on Ba2 and 16% on Ba1) and 34% on O. Under 40 cm⁻¹ the fit can be off by tens of cm⁻¹, and can hide a weak instability. A mode can be low because its atoms are heavy, so these shares needn't show which atom is held most loosely.", "At 600 K its phonons are strongly damped. Heat then also shifts their frequencies, which is left out, and can change the value by a third or more.", "A separate calculation of its harmonic spectrum, by frozen waves, found no imaginary mode at its own wavevectors."]}, "run_times": {"this_property": ["Drawing of randomly displaced supercells: 2 s on 4 vCPUs (Intel Xeon).", "r²SCAN single point, 124 runs: from 7 s (30 atoms, 4 k-points) to 21 s (40 atoms, 2×2×2 k-mesh) on 4 vCPUs (AMD EPYC), summing to 28 min.", "r²SCAN single point, 22 runs (50 atoms): from 8 s (9 k-points) to 10 s (2×2×2 k-mesh) on 16 vCPUs (AMD EPYC), summing to 3.2 min.", "r²SCAN DFPT permittivity and Born charges with their ground state (10 atoms, 4×4×4 k-mesh, further k-points of its own for the field's response): 14 s on 4 vCPUs (Intel Xeon 6975P-C).", "phono3py and FourPhonon, phonon Boltzmann transport with three-phonon scattering and randomly sampled four-phonon processes, after a fit of force constants to given forces (10 atoms, 1,215 three-phonon q-points): 4.7 min on 16 vCPUs (AMD EPYC).", "Together these used 4.0 vCPU-hours."]}}